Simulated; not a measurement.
{"formula": "MgSnO3", "space_group": "R3c", "property": "relaxed structure and formation energy", "method": {"name": "r²SCAN", "program": "dft", "known_error": "On oxides and halides in our tests, it missed measured formation enthalpies by 0.07 eV per atom and volumes by 1% on average. Its competing phases and elements may have used any of our builds. Put on one zero, their energies agreed within 0.13 meV per atom in nine of ten, but about one magnetic run in fifty ended in another state."}, "notes": ["A learned potential took the relaxation's first steps, and DFT finished it. No distortion of lower symmetry was looked for, except any that an order of spins or orbitals brings, so the crystal may be unstable against one.", "The values with spin–orbit coupling rest on a further run, with no atom moved. All the others leave it out.", "The hull is built from a list of measured and predicted phases of these elements, in the same method. Most of those were relaxed by a learned potential and then loosely by DFT, which in a few left the potential's cell as it was.", "The formation energy is relative to hcp Mg, grey Sn and O₂ molecules.", "The gap in r²SCAN is typically 20 to 30% too narrow, by our tests."], "values": {"formation_energy_eV_per_atom": -2.313, "energy_above_hull_meV_per_atom": 6, "cohesive_energy_eV_per_atom": 5.01, "band_gap_eV": 3.18, "gap_is_direct": false, "least_direct_gap_eV": 3.31, "density_g_per_cm3": 5.7, "volume_Å3_per_atom": 11.12, "magnetic_order": "none", "formation_energy_with_spin_orbit_eV_per_atom": -2.308, "band_gap_with_spin_orbit_eV": 3.19, "least_direct_gap_with_spin_orbit_eV": 3.3, "dimensions_of_bonding": 3, "is_polar": true, "nearest_neighbours_Å": {"Sn–O": 2.03, "Mg–O": 2.04}, "neighbours": {"Mg": "6 O (3 at 2.04 and 3 at 2.18 Å) [MgO₆ octahedron, angles 77 to 104°]", "Sn": "6 O (3 at 2.03 and 3 at 2.13 Å) [SnO₆ octahedron, angles 80 to 101°]", "O": "2 Sn at 2.03 and 2.13 Å and 2 Mg at 2.04 and 2.18 Å"}, "shortest_distances_of_other_pairs_Å": {"Mg–Sn": 2.94, "Mg–Mg": 3.82, "Sn–Sn": 3.82}, "lowest_mixture_of_other_formulas": [{"formula": "Mg2SnO4", "space_group": "P4_122", "share_of_atoms": 0.7, "formation_energy_eV_per_atom": -2.511, "structure_is_from": "Alexandria"}, {"formula": "SnO2", "space_group": "P4_2/mnm", "share_of_atoms": 0.3, "formation_energy_eV_per_atom": -1.869, "structure_is_from": "the Materials Project"}], "energy_above_that_mixture_meV_per_atom": 6}, "measured": ["Measured on MgSnO3 (phase not stated): optical gap 3.38 eV (film, direct allowed, spray-deposited from 1:1 Mg:Sn solution, annealed at 500 C, Tauc plot)."], "structure": {"cell": {"a": 5.238, "c": 14.04}, "sites": [["Mg", "6a", 0, 0, 0], ["Sn", "6a", 0, 0, 0.2091], ["O", "18b", 0.0355, 0.3635, 0.2741]], "relaxed_in": "r²SCAN", "before_relaxation": {"source": "a calculated one from the Alexandria database", "space_group": "R3c", "cell": {"a": 5.309, "c": 14.216}, "sites": [["Mg", "6a", 0, 0, 0], ["Sn", "6a", 0, 0, 0.2094], ["O", "18b", 0.035, 0.3648, 0.2735]]}}, "notes_on_the_results": {"notes": ["Through its 6 O, Mg shares a face with 1 Sn, edges with 3 Sn, and corners with 6 Mg (Mg–O–Mg 130°) and 3 Sn. Through its 6 O, Sn shares a face with 1 Mg, edges with 3 Mg, and corners with 3 Mg and 6 Sn (Sn–O–Sn 134°).", "Another structure of this formula, one from the Materials Project in space group R-3, lies 4 meV per atom above the crystal, which counts as a tie, and has nearly the same volume.", "No moments survive from a start with parallel spins.", "The band gap is indirect, from a point near k = (0.15, 0.15, 0) to Γ. The least direct gap lies at Γ. Here k is in the reciprocal axes of the conventional cell."]}, "run_times": {"relaxation_and_ground_state": ["The learned potential PET-MAD, first guess at the structure, which DFT may not use (10 atoms): 12 s on 4 vCPUs (AMD EPYC).", "r²SCAN single point, 3 runs (10 atoms): from 6 s (4×4×4 k-mesh) to 12 s (7×7×7 k-mesh) on 4 vCPUs (AMD EPYC), summing to 28 s.", "r²SCAN relaxation (10 atoms, 108 k-points, 4 steps): 9 s on 4 vCPUs (AMD EPYC).", "r²SCAN single point with band energies, 3 runs (10 atoms, 108 k-points): from 7 s (bands at 11 k-points) to 11 s (bands at 66 k-points) on 4 vCPUs (AMD EPYC), summing to 26 s.", "r²SCAN+SOC single point with band energies (10 atoms, 4×4×4 k-mesh, bands at 10 k-points): 15 s on 4 vCPUs (AMD EPYC).", "Together these used 6.0 vCPU-minutes."]}}